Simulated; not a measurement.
{"material": "amorphous SiO₂/largely crystalline HfO₂ with an oxide layer of 75% Li and 25% Dy", "family": "dipole layers between amorphous silica and largely crystalline hafnia", "design": {"dopant": "Li", "codopant": "Dy", "share": 25}, "added_cations_1e14_per_cm2": {"Dy": 1.81, "Li": 5.44}, "method": "Learned potentials made this structure. NEP89 quenched the two films, and PET-MAD relaxed them, and then, with every mass set to 25 u, melted the middle of the stack at 5000 K, held it at 3200 K for 4.5 ps, cooled it to 1400 K in 9 ps and then to 100 K, and relaxed it. r²SCAN in our DFT code at 500 eV (PAW, Γ point, dipole correction) then relaxed it for up to 12 steps, towards 0.12 eV/Å. Atoms tagged 0 stayed where the potentials put them, and those tagged 2 moved as one body. The undoped stacks' and crystalline oxides' values were calculated beforehand in our DFT code, with the same PAW files. A threshold shift is the vacuum step of a blank, which is the same stack with a layer of HfO₂, less this stack's. The learned potential is poor for open 4f shells, so it melted Y in place of Dy, and only the DFT relaxation tells the two apart. There Dy is trivalent, with its 4f electrons held in the core, so their levels are left out of the gap.", "check_against_measurements": "This method missed its check: for six elements, differences between mean shifts were 0.32 V off, where 0.25 was allowed and predicting no change gives 0.44. That supports a large change's direction, and not its size. The other quantities are unchecked. Measured with Dy alone, in other stacks: about −0.25 V from a 1 nm cap, of which an unknown share reached the interface (Van Elshocht et al., Journal of Vacuum Science and Technology B 27, 209, 2009). No measured shift was compared for Li.", "limits": "There is no silicon channel, gate metal or fixed charge, and the layer was put at the interface by hand. The potentials have no explicit long-range electrostatics. PET-MAD's energies favour large dipoles more than r²SCAN's do, so it probably exaggerates differences between layers. The slab's free faces can set its gap. The melt's height is fixed by an assumed volume for each oxide, which the added thickness mostly repeats.", "note": "This is one small glass. Its step scatters from glass to glass by 0.6 to 1.2 V, depending on the layer, so only the mean of many is a prediction. A state's shares are as our DFT code divides it among the atoms, and another division would give other shares.", "caution": "Some of these results are doubtful; see the notes after them.", "zero_of_the_shifts": "The blank only adds HfO₂ to HfO₂, which should shift nothing, yet its vacuum step lies 0.26 ± 0.05 V from that of the stack with no layer, for an unknown cause. So the zero of these shifts is unsure by about that much, and those from the blank were mostly more negative than the measured ones.", "threshold_shift_of_all_cells_V": {"mean": -0.707, "standard_error": 0.075, "cells": 128, "mean_from_the_stack_with_no_layer": -0.443}, "r2SCAN": {"vacuum_step_hafnia_less_silica_eV": 1.273, "slab_gap_eV": 1.977, "highest_filled_state_shares": {"O": 0.93, "Si": 0.0, "Hf": 0.04, "Li": 0.02, "Dy": 0.0}, "lowest_empty_state_shares": {"O": 0.56, "Si": 0.41, "Hf": 0.0, "Li": 0.02, "Dy": 0.0}, "threshold_shift_V": -2.327, "largest_force_left_eV_per_angstrom": 0.059, "dopants": {"Dy": {"effective_coordination_number": 5.56, "oxygen_bond_angstrom": 2.264, "share_of_its_oxygens_on_Si": 0.4, "share_of_its_oxygens_on_Hf": 0.8}, "Li": {"effective_coordination_number": 3.24, "oxygen_bond_angstrom": 1.988, "share_of_its_oxygens_on_Si": 0.42, "share_of_its_oxygens_on_Hf": 0.79}}, "Si_O_Si_bridges": 42, "oxygens_on_one_Si": 11, "O_O_bonds": 0}, "structure_from_the_learned_potentials": {"cell_angstrom": [10.5, 10.5, 28.0], "elements": "O Si O O O Si Si Si Si O O Si O O Si O O Si O O O Si O O O O O Si Si Si O O O O O Si O Si O Si O O O Si Si O O O Si Si O O Si O Si O O O O O O Si O O Si O O O O O O Si Hf O O Hf O Hf O Hf O O Hf O Hf O O O O O Hf Hf Hf O O Hf O O O Hf O Hf O Hf O O O O Hf Hf Hf Hf O Hf O O O Hf O O O O O Hf O Hf O O O O Hf O O O O Hf O O O O O Hf O O O Li Li Li O Li O Li Li O Dy O Dy O", "tags": "00010110100001111010110111100011010001011100000110011110100001100101011122221121112222111111222122112222111122111222211221212211111221112122221111111111111111", "positions_angstrom": [[9.705, 2.914, 5.329], [5.353, 4.503, 6.74], [2.316, 9.972, 5.853], [7.138, 4.108, 10.808], [0.91, 6.389, 7.669], [1.515, 3.716, 14.132], [5.124, 9.736, 14.304], [0.956, 6.766, 6.07], [1.228, 7.797, 11.469], [6.154, 0.969, 7.935], [7.594, 1.298, 5.767], [10.492, 2.656, 8.479], [0.578, 3.699, 7.384], [7.819, 8.265, 10.503], [4.579, 1.001, 12.14], [1.965, 7.541, 9.984], [1.733, 10.154, 10.304], [9.18, 1.547, 6.105], [8.647, 2.175, 11.612], [6.654, 5.392, 6.36], [1.673, 3.879, 12.474], [1.716, 10.456, 11.904], [1.204, 1.643, 8.857], [0.382, 0.715, 12.377], [8.182, 7.59, 13.087], [5.342, 8.097, 14.354], [1.892, 2.127, 14.537], [7.882, 5.614, 7.366], [3.874, 9.891, 6.39], [2.011, 6.292, 8.855], [10.455, 3.79, 14.545], [6.093, 6.415, 9.79], [5.508, 2.968, 6.222], [1.312, 6.359, 12.179], [10.183, 0.298, 5.756], [0.75, 9.684, 6.319], [4.953, 0.424, 5.687], [6.912, 7.785, 9.28], [9.308, 1.839, 7.704], [0.961, 4.94, 11.488], [9.636, 0.173, 9.804], [4.973, 2.211, 13.079], [0.666, 5.363, 5.247], [6.073, 1.426, 6.369], [3.725, 6.947, 6.552], [9.153, 5.271, 6.521], [5.13, 4.514, 8.361], [1.625, 5.035, 9.896], [8.768, 3.629, 10.941], [10.303, 4.247, 6.062], [4.221, 5.457, 6.095], [9.662, 3.352, 9.62], [0.598, 0.135, 9.262], [10.184, 8.212, 11.362], [6.401, 4.844, 9.506], [3.804, 10.355, 7.954], [6.269, 10.406, 15.279], [2.442, 7.147, 5.616], [4.506, 8.368, 6.315], [0.769, 9.697, 7.952], [0.193, 8.203, 5.853], [8.672, 8.537, 11.863], [5.786, 8.958, 9.022], [7.91, 7.113, 8.016], [4.909, 0.551, 8.904], [1.961, 8.908, 12.412], [7.689, 4.542, 8.587], [4.884, 1.058, 10.386], [3.37, 6.848, 8.149], [2.98, 0.885, 12.153], [9.809, 4.737, 11.575], [9.279, 1.004, 12.578], [0.975, 6.523, 22.315], [0.967, 2.52, 20.746], [0.975, 5.046, 20.931], [4.473, 1.269, 22.327], [8.919, 1.707, 16.78], [7.016, 7.013, 14.626], [2.725, 5.372, 22.747], [0.798, 2.414, 18.688], [2.819, 8.9, 19.044], [6.472, 1.286, 18.436], [6.223, 3.932, 21.221], [6.225, 0.12, 22.753], [0.972, 1.265, 22.326], [7.971, 10.299, 20.932], [4.203, 0.936, 17.33], [9.682, 1.156, 19.039], [0.939, 3.435, 16.987], [2.694, 4.438, 15.014], [6.246, 5.106, 17.1], [4.707, 2.468, 18.571], [7.974, 6.521, 22.317], [4.47, 7.769, 20.739], [0.973, 10.301, 20.925], [0.03, 1.832, 15.522], [2.722, 2.562, 22.701], [7.968, 2.522, 20.741], [8.501, 10.082, 12.365], [9.849, 10.216, 17.544], [6.226, 7.812, 22.694], [7.973, 1.27, 22.325], [4.474, 10.297, 20.938], [2.723, 3.93, 21.225], [9.769, 3.728, 19.108], [9.016, 1.604, 14.038], [1.166, 0.934, 17.351], [2.655, 6.238, 18.868], [6.223, 9.184, 21.222], [9.722, 9.186, 21.211], [6.012, 10.117, 17.398], [2.511, 4.89, 17.158], [2.783, 3.386, 18.909], [4.474, 6.516, 22.322], [2.717, 7.814, 22.692], [9.716, 2.566, 22.703], [7.969, 7.772, 20.732], [0.812, 7.327, 18.586], [1.036, 6.082, 16.949], [9.724, 5.377, 22.745], [4.473, 5.045, 20.932], [4.781, 3.497, 16.82], [9.724, 7.817, 22.682], [4.339, 7.414, 18.647], [4.47, 2.518, 20.742], [2.722, 9.183, 21.217], [6.224, 6.416, 18.699], [9.676, 8.881, 19.145], [9.475, 6.451, 18.547], [6.112, 8.966, 19.087], [7.927, 7.672, 18.541], [9.725, 0.122, 22.743], [6.224, 5.37, 22.745], [0.807, 8.747, 17.217], [4.544, 8.667, 17.0], [8.133, 2.589, 18.487], [2.719, 0.12, 22.746], [7.948, 9.448, 17.273], [7.973, 5.049, 20.93], [0.976, 7.771, 20.728], [6.22, 2.563, 22.696], [9.722, 3.934, 21.226], [6.24, 3.762, 19.02], [3.713, 10.322, 14.852], [4.288, 6.048, 16.93], [3.962, 8.239, 9.443], [4.155, 7.293, 15.596], [9.872, 4.958, 17.416], [6.511, 5.188, 14.912], [8.2, 0.818, 9.09], [7.406, 6.976, 16.544], [8.221, 0.259, 15.145], [8.35, 3.802, 15.096], [7.965, 4.08, 17.042], [4.035, 2.22, 15.079], [5.275, 10.132, 12.688], [2.648, 9.857, 16.944], [10.187, 10.374, 15.519]]}, "structure_after_r2SCAN": {"cell_angstrom": [10.5, 10.5, 28.0], "elements": "O Si O O O Si Si Si Si O O Si O O Si O O Si O O O Si O O O O O Si Si Si O O O O O Si O Si O Si O O O Si Si O O O Si Si O O Si O Si O O O O O O Si O O Si O O O O O O Si Hf O O Hf O Hf O Hf O O Hf O Hf O O O O O Hf Hf Hf O O Hf O O O Hf O Hf O Hf O O O O Hf Hf Hf Hf O Hf O O O Hf O O O O O Hf O Hf O O O O Hf O O O O Hf O O O O O Hf O O O Li Li Li O Li O Li Li O Dy O Dy O", "tags": "00010110100001111010110111100011010001011100000110011110100001100101011122221121112222111111222122112222111122111222211221212211111221112122221111111111111111", "positions_angstrom": [[9.705, 2.914, 5.329], [5.353, 4.503, 6.74], [2.316, 9.972, 5.853], [7.152, 4.118, 10.808], [0.91, 6.389, 7.669], [1.793, 3.555, 13.917], [5.346, 9.457, 14.011], [0.956, 6.766, 6.07], [1.24, 7.757, 11.446], [6.154, 0.969, 7.935], [7.594, 1.298, 5.767], [10.492, 2.656, 8.479], [0.578, 3.699, 7.384], [7.822, 8.346, 10.418], [4.722, 0.846, 12.049], [2.044, 7.508, 10.002], [1.818, 10.137, 10.252], [9.18, 1.547, 6.105], [8.608, 2.073, 11.421], [6.654, 5.392, 6.36], [1.874, 3.822, 12.26], [1.794, 10.434, 11.858], [1.204, 1.643, 8.857], [0.475, 0.783, 12.242], [8.368, 7.458, 12.878], [5.511, 7.813, 13.999], [2.133, 1.954, 14.244], [7.882, 5.614, 7.366], [3.874, 9.891, 6.39], [2.011, 6.292, 8.855], [10.734, 3.65, 14.301], [6.106, 6.424, 9.787], [5.508, 2.968, 6.222], [1.273, 6.32, 12.157], [10.183, 0.298, 5.756], [0.75, 9.684, 6.319], [4.953, 0.424, 5.687], [6.897, 7.808, 9.248], [9.308, 1.839, 7.704], [0.995, 4.891, 11.453], [9.695, 0.174, 9.83], [5.215, 2.015, 12.976], [0.666, 5.363, 5.247], [6.073, 1.426, 6.369], [3.725, 6.947, 6.552], [9.153, 5.271, 6.521], [5.13, 4.514, 8.361], [1.595, 5.03, 9.847], [8.77, 3.612, 10.928], [10.303, 4.247, 6.062], [4.221, 5.457, 6.095], [9.653, 3.39, 9.585], [0.642, 0.127, 9.267], [10.234, 8.178, 11.13], [6.405, 4.852, 9.51], [3.804, 10.355, 7.954], [6.541, 10.081, 14.934], [2.442, 7.147, 5.616], [4.506, 8.368, 6.315], [0.769, 9.697, 7.952], [0.193, 8.203, 5.853], [8.761, 8.505, 11.729], [5.736, 8.944, 9.001], [7.91, 7.113, 8.016], [4.909, 0.551, 8.904], [1.916, 8.886, 12.394], [7.689, 4.542, 8.587], [4.966, 1.096, 10.352], [3.37, 6.848, 8.149], [3.123, 0.765, 12.083], [9.847, 4.633, 11.612], [9.353, 0.976, 12.439], [1.307, 6.266, 21.966], [1.299, 2.264, 20.398], [1.307, 4.79, 20.582], [4.805, 1.012, 21.978], [9.208, 1.421, 16.511], [7.211, 6.753, 14.354], [3.056, 5.116, 22.398], [1.115, 2.152, 18.36], [3.128, 8.658, 18.677], [6.78, 1.028, 18.098], [6.554, 3.676, 20.872], [6.557, -0.136, 22.405], [1.303, 1.009, 21.978], [8.303, 10.043, 20.584], [4.502, 0.71, 16.991], [10.025, 0.877, 18.717], [1.269, 3.2, 16.669], [3.028, 4.222, 14.746], [6.556, 4.835, 16.833], [5.032, 2.201, 18.268], [8.305, 6.265, 21.969], [4.802, 7.513, 20.391], [1.305, 10.044, 20.577], [0.27, 1.673, 15.234], [3.054, 2.306, 22.352], [8.3, 2.266, 20.392], [8.631, 10.023, 12.313], [10.154, 9.969, 17.182], [6.557, 7.556, 22.346], [8.304, 1.014, 21.976], [4.806, 10.041, 20.589], [3.055, 3.674, 20.876], [10.095, 3.467, 18.754], [9.077, 1.641, 13.861], [1.459, 0.699, 16.965], [2.993, 5.996, 18.556], [6.555, 8.927, 20.874], [10.054, 8.93, 20.862], [6.333, 9.858, 17.065], [2.861, 4.657, 16.907], [3.102, 3.135, 18.587], [4.806, 6.26, 21.973], [3.049, 7.558, 22.343], [10.047, 2.31, 22.354], [8.301, 7.515, 20.384], [1.135, 7.105, 18.225], [1.404, 5.859, 16.614], [10.056, 5.121, 22.396], [4.804, 4.789, 20.583], [5.05, 3.284, 16.55], [10.055, 7.561, 22.333], [4.678, 7.175, 18.312], [4.802, 2.262, 20.393], [3.054, 8.927, 20.868], [6.553, 6.155, 18.409], [10.005, 8.63, 18.781], [9.801, 6.206, 18.155], [6.43, 8.711, 18.73], [8.26, 7.418, 18.207], [10.056, -0.134, 22.394], [6.555, 5.114, 22.397], [1.097, 8.51, 16.819], [4.862, 8.428, 16.655], [8.451, 2.33, 18.18], [3.05, -0.136, 22.397], [8.261, 9.194, 16.902], [8.304, 4.793, 20.581], [1.307, 7.515, 20.38], [6.552, 2.307, 22.347], [10.053, 3.678, 20.877], [6.564, 3.504, 18.681], [3.953, 10.078, 14.558], [4.63, 5.818, 16.611], [3.989, 8.173, 9.557], [4.369, 7.054, 15.301], [10.207, 4.694, 17.042], [6.829, 4.904, 14.565], [8.229, 1.049, 9.586], [7.642, 6.732, 16.238], [8.476, 0.005, 14.844], [8.463, 3.531, 14.737], [8.262, 3.805, 16.699], [4.234, 1.995, 14.921], [5.423, 9.92, 12.398], [2.946, 9.61, 16.618], [10.434, 10.225, 15.088]]}, "notes_on_the_results": {"known_limit": "Where our DFT code holds a lanthanide's 4f shell in the core, it uses pslibrary's PAW files with an added f projector. That projector was set by agreement with VASP, so a repeat in VASP isn't wholly independent. "}, "run_times": ["melt and quench of 2 cells with the learned potential PET-MAD, 64 runs (158 atoms): 2,567 to 4,824 s each on 4 vCPUs (AMD EPYC, Intel Xeon).", "r²SCAN relaxation in our DFT code, 128 runs (158 atoms): 110 to 700 s each on 16 vCPUs (AMD EPYC, Intel Xeon).", "HSE06 single point in our DFT code, 4 runs (158 atoms): 462 to 659 s each on 16 vCPUs (AMD EPYC)."]}